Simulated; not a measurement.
{"material": "amorphous SiO₂/largely crystalline HfO₂ with an oxide layer of 50% Nb and 50% Sc", "family": "dipole layers between amorphous silica and largely crystalline hafnia", "design": {"dopant": "Sc", "codopant": "Nb", "share": 50}, "added_cations_1e14_per_cm2": {"Nb": 3.63, "Sc": 3.63}, "method": "Learned potentials made this structure. NEP89 quenched the two films, and PET-MAD relaxed them, and then, with every mass set to 25 u, melted the middle of the stack at 5000 K, held it at 3200 K for 4.5 ps, cooled it to 1400 K in 9 ps and then to 100 K, and relaxed it. r²SCAN at 500 eV (PAW, Γ point, dipole correction) then relaxed it for up to 12 steps, towards 0.12 eV/Å. Atoms tagged 0 stayed where the potentials put them, and those tagged 2 moved as one body. The undoped stacks' and crystalline oxides' values were calculated beforehand in the DFT code, with the same PAW files. A threshold shift is the vacuum step of a blank, which is the same stack with a layer of HfO₂, less this stack's.", "check_against_measurements": "This method missed its check: for six elements, differences between mean shifts were 0.32 V off, where 0.25 was allowed and predicting no change gives 0.44. That supports a large change's direction, and not its size. The other quantities are unchecked. No measured shift was compared for Nb. Measured with Sc alone, in other stacks: −0.05 V for a whole film of its oxide, with fixed charge taken out (Adachi et al., ECS Transactions 11(4), 157, 2007).", "limits": "There is no silicon channel, gate metal or fixed charge, and the layer was put at the interface by hand. The potentials have no explicit long-range electrostatics. PET-MAD's energies favour large dipoles more than r²SCAN's do, so it probably exaggerates differences between layers. The slab's free faces can set its gap. The melt's height is fixed by an assumed volume for each oxide, which the added thickness mostly repeats.", "note": "This is one small glass. Its step scatters from glass to glass by 0.6 to 1.2 V, depending on the layer, so only the mean of many is a prediction. A state's shares are as the DFT code divides it among the atoms, and another division would give other shares.", "zero_of_the_shifts": "The blank only adds HfO₂ to HfO₂, which should shift nothing, yet its vacuum step lies 0.26 ± 0.05 V from that of the stack with no layer, for an unknown cause. So the zero of these shifts is unsure by about that much, and those from the blank were mostly more negative than the measured ones. This layer's mean shift is negative from the blank and positive from the stack with no layer, so the calculation doesn't show which way it moves a threshold.", "threshold_shift_of_all_cells_V": {"mean": -0.1, "standard_error": 0.065, "cells": 128, "mean_from_the_stack_with_no_layer": 0.164}, "r2SCAN": {"vacuum_step_hafnia_less_silica_eV": -1.601, "slab_gap_eV": 3.058, "highest_filled_state_shares": {"Si": 0.04, "O": 0.95, "Hf": 0.0, "Nb": 0.0, "Sc": 0.01}, "lowest_empty_state_shares": {"Si": 0.02, "O": 0.31, "Hf": 0.02, "Nb": 0.63, "Sc": 0.02}, "threshold_shift_V": 0.98, "largest_force_left_eV_per_angstrom": 0.103, "dopants": {"Nb": {"effective_coordination_number": 4.93, "oxygen_bond_angstrom": 1.938, "share_of_its_oxygens_on_Si": 0.45, "share_of_its_oxygens_on_Hf": 0.35}, "Sc": {"effective_coordination_number": 4.91, "oxygen_bond_angstrom": 2.055, "share_of_its_oxygens_on_Si": 0.21, "share_of_its_oxygens_on_Hf": 0.63}}, "Si_O_Si_bridges": 41, "oxygens_on_one_Si": 14, "O_O_bonds": 0}, "structure_from_the_learned_potentials": {"cell_angstrom": [10.5, 10.5, 30.0], "elements": "Si O O Si Si O O O O Si O O O Si O Si O Si O O O O Si O Si Si Si Si O O Si O O O Si Si Si Si O O O O Si O O O Si O O O O O O O O Si O O O O O O O O O Si O Si O Si O Si O O O Hf O O Hf O Hf Hf Hf O O Hf Hf O Hf O O O Hf O Hf O O O O O Hf Hf O O Hf O Hf O O O O O O Hf Hf O O Hf O O O O O Hf O Hf O O O Hf O Hf O O O Hf Hf O O Hf O O O O Nb O O Sc Sc Sc O O O O Nb Nb O O Sc O O Nb O O O O O O", "tags": "011110101110101011011100011100110011010010000101001111111101111000100001212211212121211222211211112122212211112111122122121122222212211212112121111111111111111111111111", "positions_angstrom": [[6.169, 8.598, 8.8], [0.223, 8.719, 9.184], [9.751, 3.179, 9.954], [1.488, 8.022, 10.014], [9.393, 2.631, 14.016], [3.147, 6.063, 7.041], [0.391, 3.314, 19.005], [7.966, 6.501, 6.298], [2.924, 8.811, 10.217], [5.67, 0.426, 11.892], [9.17, 2.862, 12.424], [3.481, 0.656, 8.461], [6.743, 6.088, 14.877], [1.668, 5.991, 7.732], [4.707, 9.638, 12.137], [1.436, 3.488, 6.432], [9.827, 10.48, 12.52], [0.696, 0.67, 13.008], [7.749, 8.847, 8.992], [5.551, 3.845, 14.161], [5.258, 1.109, 10.49], [1.816, 6.292, 13.61], [9.06, 3.06, 6.778], [9.16, 4.525, 7.422], [2.323, 1.757, 8.649], [9.991, 3.859, 11.4], [5.452, 5.164, 15.115], [9.171, 8.176, 9.439], [2.502, 4.258, 5.419], [5.231, 5.897, 5.641], [8.726, 10.141, 11.393], [9.573, 5.366, 11.574], [0.892, 1.212, 9.17], [1.892, 6.64, 9.211], [4.202, 8.419, 11.156], [4.515, 2.686, 13.702], [6.396, 6.218, 6.785], [3.255, 6.922, 13.666], [6.425, 4.864, 7.722], [9.197, 1.808, 7.811], [5.652, 6.064, 21.052], [5.918, 7.503, 7.641], [6.14, 3.351, 7.145], [2.119, 2.193, 7.096], [5.834, 2.175, 8.215], [2.799, 2.724, 9.907], [3.899, 4.96, 6.069], [1.579, 10.018, 13.701], [10.445, 3.09, 5.838], [4.702, 3.563, 6.396], [2.2, 5.786, 17.282], [1.658, 1.306, 11.875], [0.971, 7.788, 11.482], [1.115, 3.825, 11.692], [3.918, 7.216, 12.207], [2.298, 2.753, 11.471], [3.519, 3.107, 12.493], [9.02, 0.612, 10.13], [7.493, 2.953, 6.263], [5.107, 5.209, 16.731], [5.444, 8.094, 10.163], [8.925, 8.543, 11.048], [3.848, 0.421, 18.598], [9.209, 6.753, 8.629], [0.376, 6.528, 6.811], [5.028, 0.92, 8.88], [7.22, 10.454, 11.938], [9.854, 1.72, 9.294], [5.696, 10.062, 8.38], [9.309, 6.097, 7.181], [1.32, 4.409, 7.792], [0.374, 1.224, 17.218], [7.365, 10.059, 22.763], [1.763, 2.052, 17.028], [2.111, 2.323, 24.529], [5.615, 3.695, 23.053], [9.299, 6.188, 16.842], [0.285, 5.786, 18.943], [3.867, 6.278, 24.156], [2.063, 8.636, 20.864], [2.115, 3.693, 23.056], [2.164, 9.619, 19.185], [9.114, 8.945, 23.056], [5.644, 8.643, 20.88], [5.618, 5.133, 24.58], [7.364, 1.905, 20.375], [9.038, 9.725, 19.312], [7.363, 7.533, 22.572], [0.367, 6.28, 24.156], [0.362, 7.532, 22.572], [9.115, 7.574, 24.529], [2.132, 0.793, 20.487], [0.602, 7.015, 17.315], [5.617, 10.383, 24.579], [2.031, 4.614, 19.166], [9.149, 6.769, 14.113], [7.426, 3.869, 16.244], [7.389, 0.427, 18.746], [2.112, 7.573, 24.531], [9.052, 6.04, 20.744], [2.114, 8.944, 23.057], [7.367, 6.28, 24.155], [3.86, 7.532, 22.573], [3.517, 3.091, 18.663], [0.365, 1.03, 24.154], [0.365, 10.057, 22.766], [0.377, 1.997, 20.479], [5.579, 3.299, 20.523], [0.394, 0.492, 18.727], [2.29, 8.41, 17.295], [0.361, 2.281, 22.57], [9.385, 1.792, 17.069], [9.064, 3.305, 20.911], [5.707, 9.663, 19.127], [7.314, 7.017, 20.503], [9.115, 10.383, 24.579], [3.858, 2.281, 22.57], [5.752, 4.226, 18.581], [0.367, 4.809, 22.766], [2.116, 10.382, 24.58], [0.638, 7.874, 15.437], [5.612, 2.324, 24.525], [4.16, 5.673, 18.963], [3.991, 6.981, 20.644], [2.118, 5.132, 24.581], [3.865, 1.03, 24.154], [9.112, 2.324, 24.525], [3.865, 4.808, 22.766], [5.613, 7.574, 24.528], [9.115, 3.695, 23.054], [7.564, 3.032, 18.714], [7.366, 1.031, 24.152], [3.864, 10.057, 22.766], [9.132, 8.638, 20.943], [2.173, 3.345, 20.901], [5.614, 8.945, 23.055], [3.851, 1.936, 20.376], [7.36, 2.284, 22.569], [5.574, 0.756, 20.49], [3.948, 6.948, 17.357], [9.116, 5.133, 24.579], [2.166, 6.03, 20.598], [7.366, 4.81, 22.764], [9.64, 4.095, 14.674], [3.682, 1.782, 16.921], [5.472, 2.498, 17.324], [0.575, 10.426, 16.271], [0.284, 7.122, 20.582], [0.095, 6.62, 12.702], [9.058, 4.598, 19.306], [0.284, 1.779, 14.129], [3.44, 8.305, 14.635], [5.303, 8.442, 16.936], [8.171, 1.878, 14.752], [7.478, 2.041, 16.584], [8.546, 5.549, 15.268], [6.374, 0.528, 16.046], [7.194, 5.564, 18.962], [5.146, 9.624, 15.437], [3.742, 2.42, 15.122], [0.206, 8.438, 18.804], [1.81, 9.268, 15.404], [5.343, 1.374, 13.186], [9.145, 0.799, 20.591], [3.449, 0.037, 16.049], [7.419, 8.445, 18.986], [4.15, 5.959, 14.605], [3.949, 8.272, 19.06]]}, "structure_after_r2SCAN": {"cell_angstrom": [10.5, 10.5, 30.0], "elements": "Si O O Si Si O O O O Si O O O Si O Si O Si O O O O Si O Si Si Si Si O O Si O O O Si Si Si Si O O O O Si O O O Si O O O O O O O O Si O O O O O O O O O Si O Si O Si O Si O O O Hf O O Hf O Hf Hf Hf O O Hf Hf O Hf O O O Hf O Hf O O O O O Hf Hf O O Hf O Hf O O O O O O Hf Hf O O Hf O O O O O Hf O Hf O O O Hf O Hf O O O Hf Hf O O Hf O O O O Nb O O Sc Sc Sc O O O O Nb Nb O O Sc O O Nb O O O O O O", "tags": "011110101110101011011100011100110011010010000101001111111101111000100001212211212121211222211211112122212211112111122122121122222212211212112121111111111111111111111111", "positions_angstrom": [[6.169, 8.598, 8.8], [0.233, 8.705, 9.222], [9.739, 3.183, 9.935], [1.496, 8.001, 10.047], [9.458, 2.61, 13.992], [3.147, 6.063, 7.041], [0.391, 2.994, 18.953], [7.966, 6.501, 6.298], [2.95, 8.755, 10.272], [5.677, 0.383, 11.881], [9.201, 2.912, 12.423], [3.481, 0.656, 8.461], [6.736, 5.996, 14.856], [1.668, 5.991, 7.732], [4.738, 9.58, 12.143], [1.436, 3.488, 6.432], [9.828, 10.482, 12.514], [0.723, 0.629, 12.982], [7.749, 8.847, 8.992], [5.508, 3.793, 14.094], [5.249, 1.079, 10.492], [1.968, 6.081, 13.494], [9.06, 3.06, 6.778], [9.16, 4.525, 7.422], [2.323, 1.757, 8.649], [10.012, 3.875, 11.367], [5.479, 5.039, 15.117], [9.17, 8.17, 9.445], [2.502, 4.258, 5.419], [5.231, 5.897, 5.641], [8.734, 10.132, 11.384], [9.641, 5.398, 11.515], [0.892, 1.212, 9.17], [1.892, 6.64, 9.211], [4.249, 8.353, 11.169], [4.488, 2.604, 13.674], [6.396, 6.218, 6.785], [3.352, 6.808, 13.625], [6.425, 4.864, 7.722], [9.197, 1.808, 7.811], [5.667, 5.666, 20.925], [5.918, 7.503, 7.641], [6.14, 3.351, 7.145], [2.119, 2.193, 7.096], [5.834, 2.175, 8.215], [2.808, 2.728, 9.892], [3.899, 4.96, 6.069], [1.592, 9.96, 13.66], [10.445, 3.09, 5.838], [4.702, 3.563, 6.396], [2.225, 5.538, 17.188], [1.663, 1.268, 11.833], [0.992, 7.763, 11.524], [1.124, 3.799, 11.672], [4.066, 7.095, 12.189], [2.296, 2.725, 11.449], [3.508, 3.059, 12.479], [9.03, 0.604, 10.124], [7.493, 2.953, 6.263], [5.161, 4.966, 16.717], [5.478, 8.064, 10.16], [8.93, 8.538, 11.047], [3.85, 0.142, 18.52], [9.209, 6.753, 8.629], [0.376, 6.528, 6.811], [5.028, 0.92, 8.88], [7.229, 10.433, 11.923], [9.854, 1.72, 9.294], [5.696, 10.062, 8.38], [9.309, 6.097, 7.181], [1.32, 4.409, 7.792], [0.368, 0.974, 17.163], [7.37, 9.634, 22.683], [1.763, 1.806, 16.994], [2.116, 1.898, 24.449], [5.62, 3.269, 22.973], [9.264, 6.21, 16.759], [0.28, 5.476, 18.774], [3.872, 5.853, 24.076], [2.068, 8.271, 20.794], [2.12, 3.268, 22.976], [2.178, 9.296, 19.126], [9.119, 8.52, 22.976], [5.636, 8.234, 20.786], [5.622, 4.708, 24.5], [7.358, 1.523, 20.288], [9.04, 9.367, 19.251], [7.368, 7.108, 22.492], [0.372, 5.855, 24.076], [0.367, 7.107, 22.492], [9.12, 7.149, 24.449], [2.133, 0.428, 20.422], [0.646, 6.789, 17.2], [5.621, 9.958, 24.499], [2.023, 4.296, 19.062], [9.125, 6.659, 14.026], [7.443, 3.736, 16.2], [7.393, 0.055, 18.718], [2.117, 7.148, 24.451], [9.085, 5.654, 20.666], [2.119, 8.519, 22.977], [7.371, 5.854, 24.075], [3.864, 7.107, 22.493], [3.538, 2.802, 18.593], [0.37, 0.605, 24.074], [0.37, 9.632, 22.686], [0.377, 1.64, 20.402], [5.595, 2.919, 20.459], [0.378, 0.212, 18.65], [2.316, 8.183, 17.165], [0.366, 1.856, 22.49], [9.398, 1.583, 16.986], [9.067, 2.913, 20.831], [5.714, 9.297, 19.034], [7.337, 6.642, 20.418], [9.12, 9.958, 24.499], [3.863, 1.856, 22.49], [5.765, 3.932, 18.548], [0.371, 4.384, 22.686], [2.12, 9.957, 24.5], [0.741, 7.627, 15.27], [5.617, 1.899, 24.445], [4.153, 5.368, 18.866], [4.01, 6.624, 20.545], [2.122, 4.706, 24.501], [3.87, 0.605, 24.074], [9.117, 1.899, 24.445], [3.87, 4.383, 22.686], [5.617, 7.149, 24.448], [9.12, 3.27, 22.974], [7.575, 2.684, 18.632], [7.37, 0.606, 24.072], [3.869, 9.632, 22.686], [9.139, 8.24, 20.857], [2.176, 2.979, 20.813], [5.619, 8.52, 22.975], [3.858, 1.58, 20.289], [7.365, 1.859, 22.489], [5.562, 0.378, 20.422], [3.961, 6.669, 17.252], [9.121, 4.708, 24.499], [2.156, 5.671, 20.502], [7.371, 4.385, 22.684], [9.706, 4.04, 14.725], [3.686, 1.559, 16.856], [5.496, 2.266, 17.236], [0.568, 10.188, 16.2], [0.298, 6.759, 20.483], [0.194, 6.531, 12.74], [9.086, 4.231, 19.232], [0.341, 1.749, 14.102], [3.479, 8.24, 14.486], [5.308, 8.256, 16.924], [8.217, 1.821, 14.663], [7.51, 1.891, 16.473], [8.544, 5.481, 15.229], [6.448, 0.327, 15.922], [7.249, 5.223, 18.874], [5.213, 9.423, 15.382], [3.725, 2.298, 15.087], [0.264, 8.148, 18.738], [1.839, 9.091, 15.304], [5.349, 1.326, 13.167], [9.153, 0.413, 20.537], [3.503, -0.145, 15.963], [7.428, 8.083, 18.915], [4.183, 5.966, 14.773], [3.909, 7.955, 18.987]]}, "run_times": ["melt and quench of 2 cells with the learned potential PET-MAD, 64 runs (168 atoms): 2,104 to 5,550 s each on 4 vCPUs (AMD EPYC, Intel Xeon).", "r²SCAN relaxation, 128 runs (168 atoms): 101 to 1,248 s each on 16 vCPUs (AMD EPYC, Intel Xeon).", "HSE06 single point, 4 runs (168 atoms): 422 to 907 s each on 16 vCPUs (AMD EPYC, Intel Xeon)."]}